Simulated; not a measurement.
{"material": "amorphous SiO₂/largely crystalline HfO₂ with an oxide layer of 50% Dy and 50% Zr, at 3.6×10¹⁴ cations/cm²", "family": "thinner and thicker dipole layers between amorphous silica and largely crystalline hafnia", "design": {"dopant": "Dy", "codopant": "Zr", "share": 50, "cations": 4}, "added_cations_1e14_per_cm2": {"Dy": 1.81, "Zr": 1.81}, "method": "Learned potentials made this structure. NEP89 quenched the two films, and PET-MAD relaxed them, and then, with every mass set to 25 u, melted the middle of the stack at 5000 K, held it at 3200 K for 4.5 ps, cooled it to 1400 K in 9 ps and then to 100 K, and relaxed it. r²SCAN in our DFT code at 500 eV (PAW, Γ point, dipole correction) then relaxed it for up to 12 steps, towards 0.12 eV/Å. Atoms tagged 0 stayed where the potentials put them, and those tagged 2 moved as one body. The undoped stacks' and crystalline oxides' values were calculated beforehand in our DFT code, with the same PAW files. A threshold shift is the vacuum step of a blank, which is the same stack with a layer of HfO₂, less this stack's. The learned potential is poor for open 4f shells, so it melted Y in place of Dy, and only the DFT relaxation tells the two apart. There Dy is trivalent, with its 4f electrons held in the core, so their levels are left out of the gap. The blank's layer has as many cations as this one. What HSE06 adds to the blank is taken from a blank with eight. No cell was tested for whether bonds still join the silica to the hafnia.", "check_against_measurements": "At this dose the method failed its check. With La, Al and Y, mean shifts from the blank were 0.165 V off, where predicting no shift gives 0.166, though the three came out in the measured order. From the stack with no layer, which wasn't the check's zero, they were 0.05 V off. The measured values were interpolated or scaled from other doses, and the other elements and quantities are unchecked at this one. Measured with Dy alone, in other stacks: about −0.25 V from a 1 nm cap, of which an unknown share reached the interface (Van Elshocht et al., Journal of Vacuum Science and Technology B 27, 209, 2009). No measured shift was compared for Zr.", "limits": "There is no silicon channel, gate metal or fixed charge, and the layer was put at the interface by hand. The potentials have no explicit long-range electrostatics. PET-MAD's energies favour large dipoles more than r²SCAN's do, so it probably exaggerates differences between layers. The slab's free faces can set its gap. The melt's height is fixed by an assumed volume for each oxide, which the added thickness mostly repeats.", "note": "This is one small glass. Its step scatters from glass to glass by 0.6 to 1.2 V, depending on the layer, so only the mean of many is a prediction. A state's shares are as our DFT code divides it among the atoms, and another division would give other shares.", "caution": "Some of these results are doubtful; see the notes after them.", "zero_of_the_shifts": "The blank only adds HfO₂ to HfO₂, which should shift nothing, yet its vacuum step lies 0.21 ± 0.05 V from that of the stack with no layer, for an unknown cause. So the zero of these shifts is unsure by about that much, and those from the blank were mostly more negative than the measured ones. This layer's mean shift is negative from the blank and positive from the stack with no layer, so the calculation doesn't show which way it moves a threshold.", "threshold_shift_of_all_cells_V": {"mean": -0.064, "standard_error": 0.065, "cells": 128, "mean_from_the_stack_with_no_layer": 0.15}, "r2SCAN": {"vacuum_step_hafnia_less_silica_eV": -1.596, "slab_gap_eV": 4.101, "highest_filled_state_shares": {"O": 0.95, "Si": 0.01, "Hf": 0.03, "Dy": 0.01, "Zr": 0.0}, "lowest_empty_state_shares": {"O": 0.41, "Si": 0.0, "Hf": 0.59, "Dy": 0.0, "Zr": 0.0}, "threshold_shift_V": 0.597, "largest_force_left_eV_per_angstrom": 0.09, "dopants": {"Dy": {"effective_coordination_number": 6.3, "oxygen_bond_angstrom": 2.344, "share_of_its_oxygens_on_Si": 0.45, "share_of_its_oxygens_on_Hf": 0.73}, "Zr": {"effective_coordination_number": 5.07, "oxygen_bond_angstrom": 2.055, "share_of_its_oxygens_on_Si": 0.64, "share_of_its_oxygens_on_Hf": 0.45}}, "Si_O_Si_bridges": 42, "oxygens_on_one_Si": 12, "O_O_bonds": 0}, "structure_from_the_learned_potentials": {"cell_angstrom": [10.5, 10.5, 28.0], "elements": "O O Si O O O O Si Si O O Si O O O Si O O Si Si Si O O Si O O O Si O O Si Si O O O O O Si Si O O O Si Si O O Si O O Si O O O O O O O O O Si O Si Si O O O O Si Si O O Si O Hf O Hf O Hf Hf O O Hf Hf O O O O Hf O O O O O O O Hf O Hf O Hf O Hf O O Hf O O Hf O O O Hf O Hf O O O O O Hf O O O Hf O O O O Hf Hf O Hf Hf Hf O O O Hf O O O O O Hf O O Dy Zr Zr Dy O O O O O", "tags": "01110100010100111001001000001100110001001010111011101010000110101111011111221112112122221122211211111212211122222222111112111212122112122221122211111111111", "positions_angstrom": [[2.293, 9.936, 7.331], [7.658, 1.187, 10.393], [4.243, 6.379, 11.365], [2.905, 6.038, 10.494], [10.026, 10.475, 7.536], [9.437, 6.33, 12.162], [7.614, 9.796, 6.227], [3.198, 8.731, 6.736], [0.568, 2.601, 8.804], [4.802, 9.792, 13.217], [9.346, 1.275, 5.439], [4.355, 9.574, 11.662], [1.461, 1.271, 8.812], [9.196, 4.045, 5.57], [7.324, 0.307, 13.332], [6.751, 5.565, 9.817], [7.155, 6.773, 13.366], [6.15, 9.936, 8.383], [1.002, 10.329, 8.23], [8.994, 2.952, 13.69], [3.392, 6.002, 7.613], [3.493, 7.612, 7.889], [5.642, 0.993, 15.209], [0.441, 7.893, 5.936], [5.853, 1.203, 6.421], [0.282, 7.858, 7.578], [1.754, 5.787, 7.679], [6.083, 5.442, 6.878], [7.549, 6.759, 10.54], [5.31, 10.489, 10.727], [0.398, 6.431, 8.388], [9.341, 2.633, 6.36], [7.52, 4.087, 9.986], [3.444, 3.644, 11.233], [2.081, 8.043, 5.664], [0.166, 2.857, 7.262], [4.703, 9.292, 6.255], [2.91, 4.468, 9.923], [6.062, 10.117, 6.766], [10.09, 9.16, 5.355], [10.037, 9.536, 14.656], [6.029, 2.026, 8.882], [3.68, 4.027, 12.821], [9.2, 10.286, 6.131], [0.962, 9.418, 9.57], [1.532, 3.766, 9.45], [1.24, 9.651, 11.145], [9.614, 5.577, 7.792], [0.255, 0.26, 11.77], [6.044, 10.317, 14.148], [9.731, 2.615, 9.704], [6.267, 6.156, 8.321], [4.897, 3.163, 13.428], [4.55, 5.86, 6.411], [2.817, 9.973, 11.425], [10.116, 6.56, 5.424], [7.469, 5.895, 6.105], [5.995, 3.833, 6.882], [8.076, 2.392, 7.339], [6.309, 0.589, 9.608], [4.536, 7.959, 11.446], [9.087, 5.544, 6.216], [8.338, 2.721, 10.505], [3.85, 4.76, 8.582], [0.85, 8.249, 11.871], [1.33, 5.837, 12.603], [5.406, 5.491, 10.697], [0.416, 6.704, 11.616], [6.465, 2.39, 7.364], [8.706, 2.861, 12.097], [0.361, 6.47, 9.981], [8.039, 7.148, 12.054], [6.259, 3.539, 19.082], [8.104, 3.04, 18.344], [4.581, 0.518, 20.636], [8.073, 1.78, 22.214], [8.413, 8.711, 11.996], [1.153, 7.863, 18.739], [3.367, 5.286, 17.17], [6.319, 2.931, 22.643], [8.191, 7.167, 16.791], [6.536, 10.342, 16.993], [9.82, 4.365, 21.112], [9.71, 7.978, 19.244], [4.581, 5.768, 20.63], [9.826, 0.489, 22.589], [1.07, 0.523, 20.631], [4.575, 7.027, 22.212], [6.187, 9.226, 18.706], [5.956, 5.146, 15.202], [9.829, 8.18, 22.642], [8.077, 8.496, 20.828], [4.578, 8.494, 20.823], [4.705, 0.825, 17.709], [2.818, 6.751, 18.49], [4.574, 1.78, 22.215], [8.13, 4.628, 17.235], [4.516, 8.054, 18.41], [4.059, 9.002, 16.738], [5.742, 3.142, 15.176], [2.448, 1.702, 18.475], [1.071, 1.78, 22.213], [2.942, 6.178, 15.417], [1.07, 3.247, 20.822], [1.073, 7.031, 22.208], [8.63, 9.984, 16.769], [7.641, 3.277, 14.522], [10.124, 0.737, 16.039], [6.33, 0.49, 22.586], [4.573, 3.242, 20.82], [2.823, 5.738, 22.574], [9.826, 9.617, 21.115], [8.069, 5.773, 20.631], [2.822, 4.361, 21.109], [8.071, 3.246, 20.824], [1.065, 5.771, 20.628], [4.488, 3.511, 16.863], [2.794, 9.301, 19.02], [5.035, 6.547, 17.224], [9.834, 8.168, 16.182], [0.177, 6.555, 17.497], [2.824, 8.178, 22.64], [2.952, 4.104, 18.969], [4.462, 2.552, 18.65], [0.886, 9.174, 17.207], [6.324, 5.738, 22.588], [7.201, 1.751, 17.197], [6.324, 8.18, 22.645], [2.782, 0.026, 17.302], [6.329, 9.613, 21.117], [8.081, 0.522, 20.633], [1.082, 3.207, 18.278], [8.938, 6.253, 18.42], [6.322, 4.365, 21.114], [9.606, 1.556, 14.256], [9.821, 2.932, 22.642], [2.824, 0.488, 22.582], [8.075, 7.028, 22.216], [2.822, 2.929, 22.64], [9.979, 2.078, 17.62], [9.858, 4.309, 19.042], [1.076, 8.497, 20.818], [9.82, 5.739, 22.584], [2.827, 9.613, 21.115], [6.335, 9.106, 15.243], [9.929, 4.161, 14.21], [8.182, 5.523, 15.046], [1.231, 5.252, 14.507], [9.222, 10.208, 12.945], [5.068, 7.048, 14.946], [1.546, 4.244, 16.694], [1.574, 0.875, 15.993], [4.116, 5.693, 12.858], [10.192, 6.695, 14.918], [2.437, 3.798, 13.798]]}, "structure_after_r2SCAN": {"cell_angstrom": [10.5, 10.5, 28.0], "elements": "O O Si O O O O Si Si O O Si O O O Si O O Si Si Si O O Si O O O Si O O Si Si O O O O O Si Si O O O Si Si O O Si O O Si O O O O O O O O O Si O Si Si O O O O Si Si O O Si O Hf O Hf O Hf Hf O O Hf Hf O O O O Hf O O O O O O O Hf O Hf O Hf O Hf O O Hf O O Hf O O O Hf O Hf O O O O O Hf O O O Hf O O O O Hf Hf O Hf Hf Hf O O O Hf O O O O O Hf O O Dy Zr Zr Dy O O O O O", "tags": "01110100010100111001001000001100110001001010111011101010000110101111011111221112112122221122211211111212211122222222111112111212122112122221122211111111111", "positions_angstrom": [[2.293, 9.936, 7.331], [7.67, 1.169, 10.358], [4.222, 6.401, 11.288], [2.888, 6.06, 10.424], [10.026, 10.475, 7.536], [9.329, 6.465, 12.152], [7.614, 9.796, 6.227], [3.198, 8.731, 6.736], [0.568, 2.601, 8.804], [4.718, 9.72, 13.143], [9.346, 1.275, 5.439], [4.292, 9.577, 11.575], [1.461, 1.271, 8.812], [9.196, 4.045, 5.57], [7.156, 0.45, 13.136], [6.743, 5.577, 9.797], [7.012, 6.962, 13.215], [6.15, 9.936, 8.383], [1.002, 10.329, 8.23], [8.962, 3.061, 13.583], [3.392, 6.002, 7.613], [3.493, 7.612, 7.889], [5.488, 1.071, 15.029], [0.441, 7.893, 5.936], [5.853, 1.203, 6.421], [0.282, 7.858, 7.578], [1.754, 5.787, 7.679], [6.083, 5.442, 6.878], [7.529, 6.816, 10.445], [5.265, 10.524, 10.696], [0.398, 6.431, 8.388], [9.341, 2.633, 6.36], [7.508, 4.1, 9.932], [3.415, 3.673, 11.21], [2.081, 8.043, 5.664], [0.166, 2.857, 7.262], [4.703, 9.292, 6.255], [2.883, 4.48, 9.902], [6.062, 10.117, 6.766], [10.09, 9.16, 5.355], [9.851, 9.679, 14.418], [6.029, 2.026, 8.882], [3.641, 4.083, 12.79], [9.2, 10.286, 6.131], [0.951, 9.395, 9.54], [1.508, 3.779, 9.434], [1.186, 9.688, 11.108], [9.614, 5.577, 7.792], [0.212, 0.347, 11.644], [5.937, 10.402, 13.995], [9.712, 2.607, 9.657], [6.267, 6.156, 8.321], [4.859, 3.227, 13.382], [4.55, 5.86, 6.411], [2.762, 9.999, 11.382], [10.116, 6.56, 5.424], [7.469, 5.895, 6.105], [5.995, 3.833, 6.882], [8.076, 2.392, 7.339], [6.299, 0.586, 9.595], [4.501, 7.984, 11.299], [9.087, 5.544, 6.216], [8.316, 2.731, 10.425], [3.85, 4.76, 8.582], [0.775, 8.31, 11.857], [1.258, 5.86, 12.482], [5.415, 5.5, 10.696], [0.322, 6.777, 11.587], [6.465, 2.39, 7.364], [8.702, 2.864, 12.002], [0.297, 6.502, 9.97], [7.954, 7.305, 11.936], [6.157, 3.708, 18.807], [8.0, 3.217, 18.052], [4.45, 0.708, 20.341], [7.942, 1.97, 21.92], [8.325, 8.862, 11.819], [1.025, 8.11, 18.43], [3.287, 5.483, 16.972], [6.188, 3.121, 22.349], [8.071, 7.299, 16.52], [6.484, 10.52, 16.763], [9.688, 4.556, 20.818], [9.578, 8.193, 18.923], [4.449, 5.958, 20.336], [9.695, 0.679, 22.294], [0.938, 0.713, 20.337], [4.444, 7.217, 21.917], [6.067, 9.422, 18.477], [5.898, 5.265, 15.046], [9.698, 8.371, 22.347], [7.945, 8.686, 20.534], [4.447, 8.685, 20.529], [4.639, 1.019, 17.486], [2.689, 6.975, 18.244], [4.443, 1.97, 21.92], [8.044, 4.794, 16.959], [4.397, 8.249, 18.16], [3.974, 9.165, 16.468], [5.741, 3.246, 15.117], [2.357, 1.883, 18.21], [0.94, 1.97, 21.919], [2.878, 6.358, 15.23], [0.939, 3.437, 20.528], [0.941, 7.221, 21.914], [8.515, 10.182, 16.617], [7.582, 3.44, 14.317], [10.124, 0.809, 15.876], [6.198, 0.68, 22.292], [4.442, 3.432, 20.525], [2.691, 5.928, 22.28], [9.695, 9.808, 20.821], [7.938, 5.963, 20.337], [2.69, 4.551, 20.815], [7.939, 3.436, 20.53], [0.933, 5.961, 20.334], [4.368, 3.695, 16.663], [2.668, 9.525, 18.72], [4.948, 6.713, 17.044], [9.687, 8.318, 15.911], [0.086, 6.743, 17.247], [2.692, 8.368, 22.346], [2.814, 4.293, 18.721], [4.335, 2.728, 18.423], [0.714, 9.43, 16.897], [6.193, 5.928, 22.293], [7.045, 2.037, 16.815], [6.192, 8.37, 22.351], [2.768, 0.243, 17.001], [6.198, 9.803, 20.823], [7.95, 0.712, 20.339], [0.969, 3.366, 18.031], [8.841, 6.422, 18.145], [6.191, 4.555, 20.82], [9.527, 1.662, 14.148], [9.69, 3.122, 22.347], [2.692, 0.679, 22.288], [7.944, 7.218, 21.921], [2.691, 3.12, 22.345], [9.877, 2.218, 17.38], [9.747, 4.482, 18.756], [0.944, 8.688, 20.523], [9.688, 5.929, 22.29], [2.695, 9.804, 20.82], [6.321, 9.231, 15.098], [9.886, 4.277, 14.07], [8.109, 5.657, 14.779], [1.175, 5.359, 14.407], [9.069, 10.428, 12.723], [5.021, 7.174, 14.731], [1.436, 4.429, 16.479], [1.554, 1.09, 15.713], [4.066, 5.758, 12.791], [10.131, 6.839, 14.713], [2.387, 3.89, 13.753]]}, "notes_on_the_results": {"known_limit": "Where our DFT code holds a lanthanide's 4f shell in the core, it uses pslibrary's PAW files with an added f projector. That projector was set by agreement with VASP, so a repeat in VASP isn't wholly independent. "}, "run_times": ["melt and quench of 2 cells with the learned potential PET-MAD, 64 runs (155 atoms): 1,913 to 5,503 s each on 4 vCPUs (AMD EPYC, Intel Xeon).", "r²SCAN relaxation in our DFT code, 128 runs (155 atoms): 96 to 713 s each on 16 vCPUs (AMD EPYC, Intel Xeon).", "HSE06 single point in our DFT code, 4 runs (155 atoms): 552 to 812 s each on 16 vCPUs (AMD EPYC)."]}